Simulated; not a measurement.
{"material": "amorphous P₀.₈La₀.₂O₂.₃ on GaN", "family": "amorphous insulators on GaN and silicon carbide", "design": {"channel": "GaN", "host": "P", "guest": "La", "share": 0.2, "nitrogen": 0}, "what": "one periodic stack of amorphous P₀.₈La₀.₂O₂.₃ and GaN(0001), with two interfaces", "formula": "Ga120La7H18N120O87P27", "method": "Quenched from the melt with the learned potential PET-MAD, and partly relaxed in r²SCAN with the channel's inner planes held. The barriers use this stack's line-up, HSE06 edges for the channel, and dielectric-dependent PBE0 edges for the vibrating glass. The channel is two mirrored halves, whose backs are capped with hydrogen and face each other across a gap.", "check_against_measurements": {"summary": "Barriers for holes were compared with 18 photoemission values from three groups, mostly of simple oxides on GaN. A change of insulator within one group's values was 0.63 eV off, against 1.03 eV for predicting no change, but among the metal oxides alone it was hardly better than predicting no change. Barriers for electrons failed the same check (1.6 eV off, no better than no change), and oxynitrides, the interface's own dipole and the other properties are unchecked.", "properties": {"barrier for holes": {"bar": "missed, with an error in a change of 0.63 eV, where 0.5 was allowed and predicting no change gives 1.03", "least_change_taken_as_resolved": "0.65 eV"}}, "failed": {"barrier for electrons": "an error in a change of 1.63 eV, against a bar of 0.50 and 1.60 for predicting no change"}}, "known_limit": "Against 12 measured cases on GaN and SiC, ten of this method's conduction edges were within about 0.8 eV, as often high as low. MgO's was about 3 eV too low, and that of an oxide of Al and Ti 1.5 eV too high. So a change in the barrier for electrons between insulators was no better than predicting none.", "caveats": ["By our own rule, a cell is partly crystallised if its cations' strongest Bragg peak is over half a perfect crystal's. Glassy ones have 0.15 to 0.4 of it, and some lie between.", "The hybrid's gaps of these glasses can miss those of real films by about 2 eV either way. Silica's is 9.9 eV against a measured 8.9 (Afanas'ev and Stesmans, 2000), and MgO's barriers on GaN are 2.3 eV for holes and 0.1 for electrons, against a measured 1.2 and 2.8 (Supardan and colleagues, 2019)."], "quench_ps": 14.1, "partly_crystallised": false, "strongest_bragg_peak_of_the_cations": 0.173, "barriers_ev": {"electrons": 3.99, "holes": 1.889}, "r2scan_gap_at_one_k_point_ev": 1.885, "largest_force_left_ev_angstrom": 0.086, "structure_from_learned_potential": {"lattice_angstrom": [[9.567, 5.524, 0.0], [-9.567, 5.524, 0.0], [0.0, 0.0, 48.169]], "sites_fractional": [["Ga", 0.0022, 0.5042, 0.588], ["Ga", 0.171, 0.8371, 0.5819], ["Ga", 0.0005, 0.0007, 0.5827], ["Ga", 0.1626, 0.3312, 0.5822], ["Ga", 0.3349, 0.6686, 0.5804], ["Ga", 0.3366, 0.1688, 0.5817], ["Ga", 0.5008, 0.4989, 0.5817], ["Ga", 0.6661, 0.8323, 0.5803], ["Ga", 0.502, 0.0015, 0.5801], ["Ga", 0.668, 0.3366, 0.58], ["Ga", 0.8372, 0.6725, 0.5847], ["Ga", 0.8358, 0.1682, 0.5814], ["N", 0.1664, 0.6662, 0.5701], ["N", 0.3369, 0.0036, 0.5685], ["N", 0.1678, 0.1656, 0.5697], ["N", 0.3327, 0.4988, 0.5701], ["N", 0.5008, 0.8342, 0.567], ["N", 0.5001, 0.3342, 0.5672], ["N", 0.667, 0.6653, 0.5692], ["N", 0.8339, 0.9994, 0.569], ["N", 0.6691, 0.169, 0.569], ["N", 0.838, 0.5055, 0.5712], ["N", 0.0023, 0.8352, 0.5696], ["N", 0.0, 0.3371, 0.5686], ["Ga", 0.1652, 0.6654, 0.5292], ["Ga", 0.3335, 0.0005, 0.5282], ["Ga", 0.1667, 0.1664, 0.5288], ["Ga", 0.3331, 0.4994, 0.5287], ["Ga", 0.5, 0.8333, 0.5274], ["Ga", 0.4997, 0.3333, 0.5277], ["Ga", 0.6671, 0.666, 0.5286], ["Ga", 0.8338, 0.0003, 0.5284], ["Ga", 0.6675, 0.167, 0.5282], ["Ga", 0.8359, 0.502, 0.5297], ["Ga", 0.9999, 0.8332, 0.529], ["Ga", 0.0001, 0.3348, 0.5289], ["N", 0.0, 0.5, 0.5153], ["N", 0.1667, 0.8333, 0.5153], ["N", 0.0, 0.0, 0.5153], ["N", 0.1667, 0.3333, 0.5153], ["N", 0.3333, 0.6667, 0.5153], ["N", 0.3333, 0.1667, 0.5153], ["N", 0.5, 0.5, 0.5153], ["N", 0.6667, 0.8333, 0.5153], ["N", 0.5, 0.0, 0.5153], ["N", 0.6667, 0.3333, 0.5153], ["N", 0.8333, 0.6667, 0.5153], ["N", 0.8333, 0.1667, 0.5153], ["Ga", 0.0, 0.5, 0.4746], ["Ga", 0.1667, 0.8333, 0.4746], ["Ga", 0.0, 0.0, 0.4746], ["Ga", 0.1667, 0.3333, 0.4746], ["Ga", 0.3333, 0.6667, 0.4746], ["Ga", 0.3333, 0.1667, 0.4746], ["Ga", 0.5, 0.5, 0.4746], ["Ga", 0.6667, 0.8333, 0.4746], ["Ga", 0.5, 0.0, 0.4746], ["Ga", 0.6667, 0.3333, 0.4746], ["Ga", 0.8333, 0.6667, 0.4746], ["Ga", 0.8333, 0.1667, 0.4746], ["N", 0.1667, 0.6667, 0.4614], ["N", 0.3333, 1.0, 0.4614], ["N", 0.1667, 0.1667, 0.4614], ["N", 0.3333, 0.5, 0.4614], ["N", 0.5, 0.8333, 0.4614], ["N", 0.5, 0.3333, 0.4614], ["N", 0.6667, 0.6667, 0.4614], ["N", 0.8333, 1.0, 0.4614], ["N", 0.6667, 0.1667, 0.4614], ["N", 0.8333, 0.5, 0.4614], ["N", 0.0, 0.8333, 0.4614], ["N", 1.0, 0.3333, 0.4614], ["Ga", 0.1667, 0.6667, 0.4207], ["Ga", 0.3333, 1.0, 0.4207], ["Ga", 0.1667, 0.1667, 0.4207], ["Ga", 0.3333, 0.5, 0.4207], ["Ga", 0.5, 0.8333, 0.4207], ["Ga", 0.5, 0.3333, 0.4207], ["Ga", 0.6667, 0.6667, 0.4207], ["Ga", 0.8333, 1.0, 0.4207], ["Ga", 0.6667, 0.1667, 0.4207], ["Ga", 0.8333, 0.5, 0.4207], ["Ga", 0.0, 0.8333, 0.4207], ["Ga", 1.0, 0.3333, 0.4207], ["N", 0.0, 0.5, 0.4074], ["N", 0.1667, 0.8333, 0.4074], ["N", 0.0, 0.0, 0.4074], ["N", 0.1667, 0.3333, 0.4074], ["N", 0.3333, 0.6667, 0.4074], ["N", 0.3333, 0.1667, 0.4074], ["N", 0.5, 0.5, 0.4074], ["N", 0.6667, 0.8333, 0.4074], ["N", 0.5, 0.0, 0.4074], ["N", 0.6667, 0.3333, 0.4074], ["N", 0.8333, 0.6667, 0.4074], ["N", 0.8333, 0.1667, 0.4074], ["Ga", 0.0, 0.5, 0.3668], ["Ga", 0.1667, 0.8333, 0.3668], ["Ga", 0.0, 0.0, 0.3668], ["Ga", 0.1667, 0.3333, 0.3668], ["Ga", 0.3333, 0.6667, 0.3668], ["Ga", 0.3333, 0.1667, 0.3668], ["Ga", 0.5, 0.5, 0.3668], ["Ga", 0.6667, 0.8333, 0.3668], ["Ga", 0.5, 0.0, 0.3668], ["Ga", 0.6667, 0.3333, 0.3668], ["Ga", 0.8333, 0.6667, 0.3668], ["Ga", 0.8333, 0.1667, 0.3668], ["N", 0.1667, 0.6667, 0.3535], ["N", 0.3333, 1.0, 0.3535], ["N", 0.1667, 0.1667, 0.3535], ["N", 0.3333, 0.5, 0.3535], ["N", 0.5, 0.8333, 0.3535], ["N", 0.5, 0.3333, 0.3535], ["N", 0.6667, 0.6667, 0.3535], ["N", 0.8333, 1.0, 0.3535], ["N", 0.6667, 0.1667, 0.3535], ["N", 0.8333, 0.5, 0.3535], ["N", 0.0, 0.8333, 0.3535], ["N", 1.0, 0.3333, 0.3535], ["H", 0.3333, 1.0, 0.3323], ["H", 0.1667, 0.1667, 0.3323], ["H", 0.3333, 0.5, 0.3323], ["H", 0.5, 0.8333, 0.3323], ["H", 0.6667, 0.6667, 0.3323], ["H", 0.6667, 0.1667, 0.3323], ["H", 0.8333, 0.5, 0.3323], ["H", 0.0, 0.8333, 0.3323], ["H", 1.0, 0.3333, 0.3323], ["Ga", 0.0039, 0.5021, 0.9985], ["Ga", 0.1695, 0.826, 0.9997], ["Ga", 0.0034, 0.999, 0.0026], ["Ga", 0.167, 0.3331, 0.0021], ["Ga", 0.3341, 0.6586, 0.001], ["Ga", 0.3323, 0.1639, 0.0005], ["Ga", 0.4954, 0.4927, 0.0019], ["Ga", 0.6595, 0.8371, 0.0011], ["Ga", 0.5011, 0.0022, 0.9989], ["Ga", 0.6672, 0.3374, 0.9994], ["Ga", 0.8333, 0.6729, 0.998], ["Ga", 0.836, 0.1635, 0.001], ["N", 0.1682, 0.6609, 0.0136], ["N", 0.3312, 0.9953, 0.013], ["N", 0.1678, 0.167, 0.0139], ["N", 0.3325, 0.4959, 0.0161], ["N", 0.4922, 0.8323, 0.014], ["N", 0.4995, 0.328, 0.0143], ["N", 0.6635, 0.6677, 0.0115], ["N", 0.8332, 0.9962, 0.0141], ["N", 0.6706, 0.1697, 0.0122], ["N", 0.8376, 0.506, 0.0114], ["N", 0.0038, 0.83, 0.0131], ["N", 0.9978, 0.3335, 0.0127], ["Ga", 0.167, 0.6657, 0.0539], ["Ga", 0.333, 0.9988, 0.0536], ["Ga", 0.1677, 0.1673, 0.0544], ["Ga", 0.3333, 0.4999, 0.0552], ["Ga", 0.4982, 0.8332, 0.0542], ["Ga", 0.4999, 0.3322, 0.0543], ["Ga", 0.6666, 0.6669, 0.0534], ["Ga", 0.8332, 0.9995, 0.0545], ["Ga", 0.6668, 0.1672, 0.0534], ["Ga", 0.8345, 0.5013, 0.053], ["Ga", 0.0008, 0.832, 0.0538], ["Ga", 0.9998, 0.3341, 0.0538], ["N", 0.0, 0.5, 0.0672], ["N", 0.1667, 0.8333, 0.0672], ["N", 0.0, 0.0, 0.0672], ["N", 0.1667, 0.3333, 0.0672], ["N", 0.3333, 0.6667, 0.0672], ["N", 0.3333, 0.1667, 0.0672], ["N", 0.5, 0.5, 0.0672], ["N", 0.6667, 0.8333, 0.0672], ["N", 0.5, 0.0, 0.0672], ["N", 0.6667, 0.3333, 0.0672], ["N", 0.8333, 0.6667, 0.0672], ["N", 0.8333, 0.1667, 0.0672], ["Ga", 0.0, 0.5, 0.1078], ["Ga", 0.1667, 0.8333, 0.1078], ["Ga", 0.0, 0.0, 0.1078], ["Ga", 0.1667, 0.3333, 0.1078], ["Ga", 0.3333, 0.6667, 0.1078], ["Ga", 0.3333, 0.1667, 0.1078], ["Ga", 0.5, 0.5, 0.1078], ["Ga", 0.6667, 0.8333, 0.1078], ["Ga", 0.5, 0.0, 0.1078], ["Ga", 0.6667, 0.3333, 0.1078], ["Ga", 0.8333, 0.6667, 0.1078], ["Ga", 0.8333, 0.1667, 0.1078], ["N", 0.1667, 0.6667, 0.1211], ["N", 0.3333, 1.0, 0.1211], ["N", 0.1667, 0.1667, 0.1211], ["N", 0.3333, 0.5, 0.1211], ["N", 0.5, 0.8333, 0.1211], ["N", 0.5, 0.3333, 0.1211], ["N", 0.6667, 0.6667, 0.1211], ["N", 0.8333, 1.0, 0.1211], ["N", 0.6667, 0.1667, 0.1211], ["N", 0.8333, 0.5, 0.1211], ["N", 0.0, 0.8333, 0.1211], ["N", 1.0, 0.3333, 0.1211], ["Ga", 0.1667, 0.6667, 0.1618], ["Ga", 0.3333, 1.0, 0.1618], ["Ga", 0.1667, 0.1667, 0.1618], ["Ga", 0.3333, 0.5, 0.1618], ["Ga", 0.5, 0.8333, 0.1618], ["Ga", 0.5, 0.3333, 0.1618], ["Ga", 0.6667, 0.6667, 0.1618], ["Ga", 0.8333, 1.0, 0.1618], ["Ga", 0.6667, 0.1667, 0.1618], ["Ga", 0.8333, 0.5, 0.1618], ["Ga", 0.0, 0.8333, 0.1618], ["Ga", 1.0, 0.3333, 0.1618], ["N", 0.0, 0.5, 0.175], ["N", 0.1667, 0.8333, 0.175], ["N", 0.0, 0.0, 0.175], ["N", 0.1667, 0.3333, 0.175], ["N", 0.3333, 0.6667, 0.175], ["N", 0.3333, 0.1667, 0.175], ["N", 0.5, 0.5, 0.175], ["N", 0.6667, 0.8333, 0.175], ["N", 0.5, 0.0, 0.175], ["N", 0.6667, 0.3333, 0.175], ["N", 0.8333, 0.6667, 0.175], ["N", 0.8333, 0.1667, 0.175], ["Ga", 0.0, 0.5, 0.2157], ["Ga", 0.1667, 0.8333, 0.2157], ["Ga", 0.0, 0.0, 0.2157], ["Ga", 0.1667, 0.3333, 0.2157], ["Ga", 0.3333, 0.6667, 0.2157], ["Ga", 0.3333, 0.1667, 0.2157], ["Ga", 0.5, 0.5, 0.2157], ["Ga", 0.6667, 0.8333, 0.2157], ["Ga", 0.5, 0.0, 0.2157], ["Ga", 0.6667, 0.3333, 0.2157], ["Ga", 0.8333, 0.6667, 0.2157], ["Ga", 0.8333, 0.1667, 0.2157], ["N", 0.1667, 0.6667, 0.229], ["N", 0.3333, 1.0, 0.229], ["N", 0.1667, 0.1667, 0.229], ["N", 0.3333, 0.5, 0.229], ["N", 0.5, 0.8333, 0.229], ["N", 0.5, 0.3333, 0.229], ["N", 0.6667, 0.6667, 0.229], ["N", 0.8333, 1.0, 0.229], ["N", 0.6667, 0.1667, 0.229], ["N", 0.8333, 0.5, 0.229], ["N", 0.0, 0.8333, 0.229], ["N", 1.0, 0.3333, 0.229], ["H", 0.3333, 1.0, 0.2501], ["H", 0.1667, 0.1667, 0.2501], ["H", 0.3333, 0.5, 0.2501], ["H", 0.5, 0.8333, 0.2501], ["H", 0.6667, 0.6667, 0.2501], ["H", 0.6667, 0.1667, 0.2501], ["H", 0.8333, 0.5, 0.2501], ["H", 0.0, 0.8333, 0.2501], ["H", 1.0, 0.3333, 0.2501], ["P", 0.3252, 0.4733, 0.9532], ["P", 0.1572, 0.4132, 0.7609], ["O", 0.6051, 0.2352, 0.7537], ["O", 0.6411, 0.3433, 0.6177], ["La", 0.1585, 0.9051, 0.8906], ["P", 0.4901, 0.7557, 0.6875], ["O", 0.4994, 0.5654, 0.8354], ["O", 0.8416, 0.6741, 0.7889], ["O", 0.1856, 0.7825, 0.962], ["P", 0.8897, 0.2224, 0.7363], ["O", 0.8047, 0.5497, 0.7448], ["P", 0.652, 0.3927, 0.9331], ["O", 0.3965, 0.9482, 0.818], ["O", 0.4377, 0.4457, 0.9658], ["O", 0.7372, 0.9323, 0.7794], ["O", 0.4166, 0.8445, 0.7707], ["O", 0.3498, 0.7374, 0.6986], ["O", 0.0232, 0.6791, 0.9203], ["P", 0.4051, 0.5968, 0.819], ["O", 0.7739, 0.3784, 0.9237], ["La", 0.0281, 0.3426, 0.8381], ["O", 0.0563, 0.7095, 0.7631], ["O", 0.3174, 0.1354, 0.9625], ["O", 0.9131, 0.8086, 0.7414], ["O", 0.5229, 0.3328, 0.6613], ["O", 0.4978, 0.4641, 0.6201], ["O", 0.2236, 0.7444, 0.8749], ["O", 0.5126, 0.9768, 0.6185], ["O", 0.8253, 0.8747, 0.6632], ["P", 0.1116, 0.6601, 0.9411], ["O", 0.2096, 0.8919, 0.6195], ["O", 0.59, 0.1207, 0.8472], ["O", 0.9962, 0.4253, 0.6229], ["O", 0.8184, 0.3043, 0.7248], ["La", 0.7523, 0.0852, 0.6733], ["O", 0.7365, 0.3011, 0.6668], ["O", 0.5127, 0.243, 0.9277], ["O", 0.0129, 0.8219, 0.6542], ["O", 0.0317, 0.5217, 0.9587], ["O", 0.6213, 0.4923, 0.9177], ["O", 0.2519, 0.5202, 0.8241], ["O", 0.1742, 0.5649, 0.7627], ["P", 0.1884, 0.6344, 0.6845], ["O", 0.1237, 0.2922, 0.6195], ["O", 0.8456, 0.7404, 0.9612], ["P", 0.4143, 0.1057, 0.9444], ["O", 0.0141, 0.1881, 0.8847], ["O", 0.5092, 0.0772, 0.9634], ["O", 0.1167, 0.3305, 0.7863], ["O", 0.0122, 0.6536, 0.619], ["O", 0.0945, 0.4834, 0.8829], ["P", 0.1334, 0.1666, 0.8732], ["La", 0.6897, 0.4204, 0.7882], ["O", 0.6345, 0.08, 0.7971], ["O", 0.0778, 0.0205, 0.8611], ["La", 0.734, 0.7093, 0.7058], ["O", 0.1773, 0.361, 0.9641], ["O", 0.0883, 0.618, 0.7062], ["O", 0.208, 0.2879, 0.8518], ["O", 0.6072, 0.3395, 0.8683], ["P", 0.8945, 0.6898, 0.7595], ["O", 0.3233, 0.4562, 0.9225], ["O", 0.5022, 0.6308, 0.6807], ["P", 0.7378, 0.0102, 0.9463], ["O", 0.9773, 0.5008, 0.7962], ["O", 0.8418, 0.1915, 0.767], ["P", 0.5331, 0.0973, 0.8171], ["O", 0.8538, 0.1659, 0.6199], ["O", 0.3757, 0.2003, 0.62], ["O", 0.62, 0.3401, 0.7077], ["O", 0.2975, 0.4441, 0.7471], ["O", 0.5953, 0.0999, 0.7086], ["O", 0.2488, 0.1895, 0.8943], ["P", 0.0935, 0.6197, 0.7816], ["P", 0.7738, 0.067, 0.7913], ["O", 0.7038, 0.0637, 0.921], ["P", 0.4986, 0.8367, 0.6274], ["La", 0.4349, 0.4322, 0.8832], ["P", 0.2303, 0.6242, 0.8886], ["O", 0.8698, 0.1065, 0.7182], ["O", 0.2074, 0.7224, 0.8031], ["P", 0.5068, 0.3353, 0.6288], ["O", 0.509, 0.8532, 0.6598], ["O", 0.808, 0.2767, 0.8733], ["P", 0.6983, 0.2886, 0.8564], ["O", 0.7491, 0.5409, 0.6762], ["O", 0.3629, 0.7081, 0.6187], ["O", 0.983, 0.9842, 0.6214], ["O", 0.8094, 0.727, 0.6205], ["O", 0.4983, 0.2028, 0.8076], ["O", 0.8533, 0.1433, 0.9621], ["O", 0.3595, 0.6183, 0.8816], ["P", 0.4524, 0.5138, 0.7616], ["O", 0.9836, 0.8868, 0.9185], ["O", 0.0156, 0.9996, 0.9646], ["P", 0.1069, 0.7717, 0.6382], ["P", 0.3736, 0.8194, 0.7995], ["O", 0.1997, 0.5294, 0.6682], ["P", 0.6447, 0.2309, 0.7246], ["P", 0.917, 0.8804, 0.9454], ["O", 0.6642, 0.4138, 0.9651], ["P", 0.9001, 0.8528, 0.6391], ["O", 0.4744, 0.4019, 0.7732], ["O", 0.6181, 0.8606, 0.7036], ["O", 0.5531, 0.6107, 0.7409], ["O", 0.1915, 0.7534, 0.6614], ["O", 0.8656, 0.1324, 0.8159], ["O", 0.2251, 0.6451, 0.9228], ["La", 0.9288, 0.3028, 0.9156], ["O", 0.7972, 0.9133, 0.9367], ["O", 0.6277, 0.9165, 0.9678], ["O", 0.7712, 0.3581, 0.8292], ["O", 0.6283, 0.8305, 0.6184], ["P", 0.9955, 0.2927, 0.6325], ["O", 0.4445, 0.7593, 0.8196], ["O", 0.0494, 0.3402, 0.7366], ["O", 0.3571, 0.6195, 0.9642], ["P", 0.673, 0.3849, 0.6763], ["O", 0.9785, 0.2578, 0.663], ["O", 0.433, 0.5965, 0.7862], ["O", 0.3381, 0.9964, 0.9228]]}, "structure_after_r2scan": {"lattice_angstrom": [[9.567, 5.524, 0.0], [-9.567, 5.524, 0.0], [0.0, 0.0, 48.169]], "sites_fractional": [["Ga", 0.9999, 0.5026, 0.5878], ["Ga", 0.17, 0.8357, 0.5818], ["Ga", 0.9996, 0.9994, 0.5831], ["Ga", 0.161, 0.3301, 0.5826], ["Ga", 0.3341, 0.6678, 0.5803], ["Ga", 0.3352, 0.168, 0.5819], ["Ga", 0.5002, 0.4984, 0.5818], ["Ga", 0.6658, 0.8314, 0.5805], ["Ga", 0.5014, 0.001, 0.5801], ["Ga", 0.6667, 0.3355, 0.5801], ["Ga", 0.8374, 0.6715, 0.585], ["Ga", 0.8347, 0.1671, 0.5815], ["N", 0.1656, 0.665, 0.5699], ["N", 0.3361, 0.003, 0.5686], ["N", 0.1666, 0.1649, 0.5699], ["N", 0.3317, 0.4977, 0.5702], ["N", 0.5006, 0.8339, 0.5669], ["N", 0.4988, 0.3334, 0.5672], ["N", 0.6666, 0.6646, 0.5693], ["N", 0.8336, 0.9986, 0.5691], ["N", 0.6683, 0.1683, 0.569], ["N", 0.8362, 0.5041, 0.571], ["N", 0.0019, 0.8347, 0.5695], ["N", 0.9991, 0.3359, 0.5686], ["Ga", 0.1651, 0.6652, 0.5292], ["Ga", 0.3335, 0.0005, 0.5283], ["Ga", 0.1664, 0.1663, 0.529], ["Ga", 0.3329, 0.4991, 0.5289], ["Ga", 0.5001, 0.8333, 0.5274], ["Ga", 0.4996, 0.3333, 0.5277], ["Ga", 0.6671, 0.6659, 0.5288], ["Ga", 0.8338, 0.0001, 0.5286], ["Ga", 0.6674, 0.1671, 0.5283], ["Ga", 0.8356, 0.5018, 0.5297], ["Ga", 0.9997, 0.8332, 0.529], ["Ga", 0.0001, 0.3347, 0.5289], ["N", 0.0, 0.5, 0.5153], ["N", 0.1667, 0.8333, 0.5153], ["N", 0.0, 0.0, 0.5153], ["N", 0.1667, 0.3333, 0.5153], ["N", 0.3333, 0.6667, 0.5153], ["N", 0.3333, 0.1667, 0.5153], ["N", 0.5, 0.5, 0.5153], ["N", 0.6667, 0.8333, 0.5153], ["N", 0.5, 0.0, 0.5153], ["N", 0.6667, 0.3333, 0.5153], ["N", 0.8333, 0.6667, 0.5153], ["N", 0.8333, 0.1667, 0.5153], ["Ga", 0.0, 0.5, 0.4746], ["Ga", 0.1667, 0.8333, 0.4746], ["Ga", 0.0, 0.0, 0.4746], ["Ga", 0.1667, 0.3333, 0.4746], ["Ga", 0.3333, 0.6667, 0.4746], ["Ga", 0.3333, 0.1667, 0.4746], ["Ga", 0.5, 0.5, 0.4746], ["Ga", 0.6667, 0.8333, 0.4746], ["Ga", 0.5, 0.0, 0.4746], ["Ga", 0.6667, 0.3333, 0.4746], ["Ga", 0.8333, 0.6667, 0.4746], ["Ga", 0.8333, 0.1667, 0.4746], ["N", 0.1667, 0.6667, 0.4614], ["N", 0.3333, 1.0, 0.4614], ["N", 0.1667, 0.1667, 0.4614], ["N", 0.3333, 0.5, 0.4614], ["N", 0.5, 0.8333, 0.4614], ["N", 0.5, 0.3333, 0.4614], ["N", 0.6667, 0.6667, 0.4614], ["N", 0.8333, 1.0, 0.4614], ["N", 0.6667, 0.1667, 0.4614], ["N", 0.8333, 0.5, 0.4614], ["N", 0.0, 0.8333, 0.4614], ["N", 1.0, 0.3333, 0.4614], ["Ga", 0.1667, 0.6667, 0.4207], ["Ga", 0.3333, 1.0, 0.4207], ["Ga", 0.1667, 0.1667, 0.4207], ["Ga", 0.3333, 0.5, 0.4207], ["Ga", 0.5, 0.8333, 0.4207], ["Ga", 0.5, 0.3333, 0.4207], ["Ga", 0.6667, 0.6667, 0.4207], ["Ga", 0.8333, 1.0, 0.4207], ["Ga", 0.6667, 0.1667, 0.4207], ["Ga", 0.8333, 0.5, 0.4207], ["Ga", 0.0, 0.8333, 0.4207], ["Ga", 1.0, 0.3333, 0.4207], ["N", 0.0, 0.5, 0.4074], ["N", 0.1667, 0.8333, 0.4074], ["N", 0.0, 0.0, 0.4074], ["N", 0.1667, 0.3333, 0.4074], ["N", 0.3333, 0.6667, 0.4074], ["N", 0.3333, 0.1667, 0.4074], ["N", 0.5, 0.5, 0.4074], ["N", 0.6667, 0.8333, 0.4074], ["N", 0.5, 0.0, 0.4074], ["N", 0.6667, 0.3333, 0.4074], ["N", 0.8333, 0.6667, 0.4074], ["N", 0.8333, 0.1667, 0.4074], ["Ga", 0.0, 0.5, 0.3668], ["Ga", 0.1667, 0.8333, 0.3668], ["Ga", 0.0, 0.0, 0.3668], ["Ga", 0.1667, 0.3333, 0.3668], ["Ga", 0.3333, 0.6667, 0.3668], ["Ga", 0.3333, 0.1667, 0.3668], ["Ga", 0.5, 0.5, 0.3668], ["Ga", 0.6667, 0.8333, 0.3668], ["Ga", 0.5, 0.0, 0.3668], ["Ga", 0.6667, 0.3333, 0.3668], ["Ga", 0.8333, 0.6667, 0.3668], ["Ga", 0.8333, 0.1667, 0.3668], ["N", 0.1667, 0.6667, 0.3535], ["N", 0.3333, 1.0, 0.3535], ["N", 0.1667, 0.1667, 0.3535], ["N", 0.3333, 0.5, 0.3535], ["N", 0.5, 0.8333, 0.3535], ["N", 0.5, 0.3333, 0.3535], ["N", 0.6667, 0.6667, 0.3535], ["N", 0.8333, 1.0, 0.3535], ["N", 0.6667, 0.1667, 0.3535], ["N", 0.8333, 0.5, 0.3535], ["N", 0.0, 0.8333, 0.3535], ["N", 1.0, 0.3333, 0.3535], ["H", 0.3333, 1.0, 0.3323], ["H", 0.1667, 0.1667, 0.3323], ["H", 0.3333, 0.5, 0.3323], ["H", 0.5, 0.8333, 0.3323], ["H", 0.6667, 0.6667, 0.3323], ["H", 0.6667, 0.1667, 0.3323], ["H", 0.8333, 0.5, 0.3323], ["H", 0.0, 0.8333, 0.3323], ["H", 1.0, 0.3333, 0.3323], ["Ga", 0.0047, 0.5053, 0.9985], ["Ga", 0.1713, 0.8292, 0.0001], ["Ga", 0.0035, 0.9998, 0.0019], ["Ga", 0.1676, 0.3351, 0.0018], ["Ga", 0.3345, 0.6608, 0.0012], ["Ga", 0.3327, 0.1654, 0.0005], ["Ga", 0.4963, 0.4945, 0.0015], ["Ga", 0.6581, 0.8399, 0.0012], ["Ga", 0.5049, 0.0054, 0.9975], ["Ga", 0.6669, 0.3391, 0.9991], ["Ga", 0.8332, 0.6732, 0.9975], ["Ga", 0.8371, 0.1668, 0.0011], ["N", 0.1687, 0.6628, 0.0139], ["N", 0.3341, 0.998, 0.0129], ["N", 0.1673, 0.168, 0.0137], ["N", 0.3331, 0.4972, 0.0161], ["N", 0.4917, 0.8338, 0.0143], ["N", 0.4997, 0.3301, 0.0142], ["N", 0.6642, 0.6703, 0.0113], ["N", 0.8337, 0.998, 0.0139], ["N", 0.6717, 0.1722, 0.0122], ["N", 0.8379, 0.5074, 0.0116], ["N", 0.0041, 0.8316, 0.013], ["N", 0.9993, 0.3364, 0.0127], ["Ga", 0.1669, 0.6659, 0.054], ["Ga", 0.3337, 0.9993, 0.0533], ["Ga", 0.1675, 0.1674, 0.0541], ["Ga", 0.3334, 0.5, 0.0551], ["Ga", 0.498, 0.8336, 0.0542], ["Ga", 0.4998, 0.3325, 0.0542], ["Ga", 0.6666, 0.6672, 0.0532], ["Ga", 0.8334, 0.9997, 0.0543], ["Ga", 0.6666, 0.1674, 0.0532], ["Ga", 0.8345, 0.5014, 0.0529], ["Ga", 0.0008, 0.8323, 0.0536], ["Ga", 1.0, 0.3346, 0.0537], ["N", 0.0, 0.5, 0.0672], ["N", 0.1667, 0.8333, 0.0672], ["N", 0.0, 0.0, 0.0672], ["N", 0.1667, 0.3333, 0.0672], ["N", 0.3333, 0.6667, 0.0672], ["N", 0.3333, 0.1667, 0.0672], ["N", 0.5, 0.5, 0.0672], ["N", 0.6667, 0.8333, 0.0672], ["N", 0.5, 0.0, 0.0672], ["N", 0.6667, 0.3333, 0.0672], ["N", 0.8333, 0.6667, 0.0672], ["N", 0.8333, 0.1667, 0.0672], ["Ga", 0.0, 0.5, 0.1078], ["Ga", 0.1667, 0.8333, 0.1078], ["Ga", 0.0, 0.0, 0.1078], ["Ga", 0.1667, 0.3333, 0.1078], ["Ga", 0.3333, 0.6667, 0.1078], ["Ga", 0.3333, 0.1667, 0.1078], ["Ga", 0.5, 0.5, 0.1078], ["Ga", 0.6667, 0.8333, 0.1078], ["Ga", 0.5, 0.0, 0.1078], ["Ga", 0.6667, 0.3333, 0.1078], ["Ga", 0.8333, 0.6667, 0.1078], ["Ga", 0.8333, 0.1667, 0.1078], ["N", 0.1667, 0.6667, 0.1211], ["N", 0.3333, 1.0, 0.1211], ["N", 0.1667, 0.1667, 0.1211], ["N", 0.3333, 0.5, 0.1211], ["N", 0.5, 0.8333, 0.1211], ["N", 0.5, 0.3333, 0.1211], ["N", 0.6667, 0.6667, 0.1211], ["N", 0.8333, 1.0, 0.1211], ["N", 0.6667, 0.1667, 0.1211], ["N", 0.8333, 0.5, 0.1211], ["N", 0.0, 0.8333, 0.1211], ["N", 1.0, 0.3333, 0.1211], ["Ga", 0.1667, 0.6667, 0.1618], ["Ga", 0.3333, 1.0, 0.1618], ["Ga", 0.1667, 0.1667, 0.1618], ["Ga", 0.3333, 0.5, 0.1618], ["Ga", 0.5, 0.8333, 0.1618], ["Ga", 0.5, 0.3333, 0.1618], ["Ga", 0.6667, 0.6667, 0.1618], ["Ga", 0.8333, 1.0, 0.1618], ["Ga", 0.6667, 0.1667, 0.1618], ["Ga", 0.8333, 0.5, 0.1618], ["Ga", 0.0, 0.8333, 0.1618], ["Ga", 1.0, 0.3333, 0.1618], ["N", 0.0, 0.5, 0.175], ["N", 0.1667, 0.8333, 0.175], ["N", 0.0, 0.0, 0.175], ["N", 0.1667, 0.3333, 0.175], ["N", 0.3333, 0.6667, 0.175], ["N", 0.3333, 0.1667, 0.175], ["N", 0.5, 0.5, 0.175], ["N", 0.6667, 0.8333, 0.175], ["N", 0.5, 0.0, 0.175], ["N", 0.6667, 0.3333, 0.175], ["N", 0.8333, 0.6667, 0.175], ["N", 0.8333, 0.1667, 0.175], ["Ga", 0.0, 0.5, 0.2157], ["Ga", 0.1667, 0.8333, 0.2157], ["Ga", 0.0, 0.0, 0.2157], ["Ga", 0.1667, 0.3333, 0.2157], ["Ga", 0.3333, 0.6667, 0.2157], ["Ga", 0.3333, 0.1667, 0.2157], ["Ga", 0.5, 0.5, 0.2157], ["Ga", 0.6667, 0.8333, 0.2157], ["Ga", 0.5, 0.0, 0.2157], ["Ga", 0.6667, 0.3333, 0.2157], ["Ga", 0.8333, 0.6667, 0.2157], ["Ga", 0.8333, 0.1667, 0.2157], ["N", 0.1667, 0.6667, 0.229], ["N", 0.3333, 1.0, 0.229], ["N", 0.1667, 0.1667, 0.229], ["N", 0.3333, 0.5, 0.229], ["N", 0.5, 0.8333, 0.229], ["N", 0.5, 0.3333, 0.229], ["N", 0.6667, 0.6667, 0.229], ["N", 0.8333, 1.0, 0.229], ["N", 0.6667, 0.1667, 0.229], ["N", 0.8333, 0.5, 0.229], ["N", 0.0, 0.8333, 0.229], ["N", 1.0, 0.3333, 0.229], ["H", 0.3333, 1.0, 0.2501], ["H", 0.1667, 0.1667, 0.2501], ["H", 0.3333, 0.5, 0.2501], ["H", 0.5, 0.8333, 0.2501], ["H", 0.6667, 0.6667, 0.2501], ["H", 0.6667, 0.1667, 0.2501], ["H", 0.8333, 0.5, 0.2501], ["H", 0.0, 0.8333, 0.2501], ["H", 1.0, 0.3333, 0.2501], ["P", 0.3255, 0.4792, 0.9532], ["P", 0.1557, 0.4226, 0.7619], ["O", 0.6054, 0.2535, 0.7547], ["O", 0.6368, 0.3386, 0.6178], ["La", 0.1549, 0.918, 0.8912], ["P", 0.4863, 0.7512, 0.6868], ["O", 0.4989, 0.5898, 0.8359], ["O", 0.8536, 0.6974, 0.788], ["O", 0.1956, 0.7923, 0.963], ["P", 0.888, 0.2287, 0.7374], ["O", 0.8021, 0.5711, 0.7436], ["P", 0.654, 0.4056, 0.9337], ["O", 0.3933, 0.9686, 0.8168], ["O", 0.4363, 0.4489, 0.9656], ["O", 0.7258, 0.9369, 0.7828], ["O", 0.4174, 0.8657, 0.7698], ["O", 0.3405, 0.7213, 0.6971], ["O", 0.029, 0.6982, 0.922], ["P", 0.4023, 0.6182, 0.8196], ["O", 0.7721, 0.3832, 0.9249], ["La", 0.0281, 0.3558, 0.8386], ["O", 0.0582, 0.7213, 0.7601], ["O", 0.3138, 0.1428, 0.9625], ["O", 0.9195, 0.8286, 0.74], ["O", 0.5202, 0.3321, 0.6614], ["O", 0.4978, 0.4639, 0.6201], ["O", 0.2221, 0.7576, 0.876], ["O", 0.5113, 0.9774, 0.6185], ["O", 0.8255, 0.8712, 0.6636], ["P", 0.1165, 0.6723, 0.9418], ["O", 0.208, 0.883, 0.6196], ["O", 0.5883, 0.136, 0.8472], ["O", 0.9893, 0.4211, 0.6228], ["O", 0.8188, 0.3141, 0.7266], ["La", 0.7448, 0.0877, 0.6749], ["O", 0.7333, 0.3015, 0.6672], ["O", 0.51, 0.2599, 0.928], ["O", 0.0103, 0.815, 0.6539], ["O", 0.0333, 0.5325, 0.959], ["O", 0.6302, 0.5097, 0.9184], ["O", 0.2498, 0.5423, 0.8253], ["O", 0.1739, 0.5754, 0.7619], ["P", 0.1842, 0.6125, 0.6819], ["O", 0.1183, 0.2891, 0.6197], ["O", 0.8506, 0.7388, 0.9606], ["P", 0.4149, 0.1201, 0.9442], ["O", 0.0184, 0.2037, 0.8835], ["O", 0.5137, 0.099, 0.9637], ["O", 0.1136, 0.3467, 0.7881], ["O", 0.0043, 0.6492, 0.6177], ["O", 0.0945, 0.4963, 0.8836], ["P", 0.1392, 0.1827, 0.8723], ["La", 0.698, 0.4417, 0.789], ["O", 0.6347, 0.0997, 0.7974], ["O", 0.0841, 0.0367, 0.8603], ["La", 0.7303, 0.7074, 0.7064], ["O", 0.1768, 0.3672, 0.9639], ["O", 0.0782, 0.581, 0.7032], ["O", 0.2143, 0.3044, 0.8512], ["O", 0.6112, 0.356, 0.8687], ["P", 0.9, 0.7102, 0.7583], ["O", 0.3244, 0.4659, 0.9225], ["O", 0.506, 0.6316, 0.6795], ["P", 0.735, 0.0159, 0.9471], ["O", 0.9755, 0.5179, 0.7947], ["O", 0.8415, 0.1949, 0.7679], ["P", 0.5323, 0.1163, 0.817], ["O", 0.8494, 0.1621, 0.6198], ["O", 0.372, 0.1999, 0.6202], ["O", 0.6217, 0.349, 0.7079], ["O", 0.2954, 0.4484, 0.7488], ["O", 0.5949, 0.1086, 0.7108], ["O", 0.2517, 0.2048, 0.894], ["P", 0.094, 0.6343, 0.7799], ["P", 0.7685, 0.0757, 0.7931], ["O", 0.707, 0.0655, 0.9208], ["P", 0.498, 0.8375, 0.6273], ["La", 0.4405, 0.4507, 0.8831], ["P", 0.2307, 0.6372, 0.889], ["O", 0.8653, 0.1135, 0.7188], ["O", 0.2058, 0.7407, 0.8012], ["P", 0.5043, 0.334, 0.6289], ["O", 0.5049, 0.8518, 0.6596], ["O", 0.8066, 0.2865, 0.8739], ["P", 0.6999, 0.3025, 0.8568], ["O", 0.7485, 0.5434, 0.675], ["O", 0.363, 0.7091, 0.6184], ["O", 0.9838, 0.9811, 0.6217], ["O", 0.8065, 0.7261, 0.6204], ["O", 0.5015, 0.2255, 0.8082], ["O", 0.8545, 0.1489, 0.9622], ["O", 0.3598, 0.6319, 0.882], ["P", 0.4515, 0.5293, 0.763], ["O", 0.9633, 0.8913, 0.9167], ["O", 0.0135, 0.9991, 0.9638], ["P", 0.1011, 0.7623, 0.6377], ["P", 0.3725, 0.8395, 0.7984], ["O", 0.2077, 0.5201, 0.6639], ["P", 0.6458, 0.2424, 0.726], ["P", 0.9096, 0.8789, 0.9453], ["O", 0.666, 0.4256, 0.9658], ["P", 0.8988, 0.8496, 0.6393], ["O", 0.4822, 0.4258, 0.7759], ["O", 0.6087, 0.8587, 0.7037], ["O", 0.5471, 0.623, 0.7413], ["O", 0.1792, 0.7338, 0.6605], ["O", 0.8606, 0.1436, 0.8175], ["O", 0.2271, 0.6559, 0.9233], ["La", 0.9292, 0.3099, 0.9155], ["O", 0.7785, 0.9019, 0.9418], ["O", 0.6216, 0.9345, 0.9695], ["O", 0.7761, 0.374, 0.8299], ["O", 0.6278, 0.8317, 0.6184], ["P", 0.9898, 0.2891, 0.6325], ["O", 0.4417, 0.7806, 0.8193], ["O", 0.0486, 0.343, 0.7378], ["O", 0.3592, 0.6253, 0.9645], ["P", 0.6717, 0.3878, 0.6762], ["O", 0.9716, 0.2551, 0.6631], ["O", 0.4261, 0.6127, 0.7866], ["O", 0.3414, 0.0097, 0.9227]]}, "definitions": "The barrier for holes is the channel's valence edge less the insulator's, and that for electrons is the insulator's conduction edge less the channel's. By our own rule, the glass's valence edge passes over one filled level for every 20 anions, which in oxides usually puts it 0.2 to 0.7 eV under the highest, and with nitrogen can put it further. Its conduction edge passes over up to as many empty levels that are spread over fewer than ten atoms.", "run_times": ["r²SCAN and HSE06 on the channel's crystal (4 atoms): 11 s on 16 vCPUs (Intel Xeon).", "melt, quench and vibrations of the glass with PET-MAD, 6 runs (99 atoms): 812 to 2,364 s each on 4 vCPUs (AMD EPYC, Intel Xeon).", "r²SCAN relaxation of the glass in the DFT code, 6 runs (99 atoms): 220 to 445 s each on 16 vCPUs (AMD EPYC).", "levels of the glass in the DFT code, once with HSE06 and twice with dielectric-dependent PBE0, 6 runs (99 atoms): 234 to 857 s each on 16 vCPUs (AMD EPYC, Intel Xeon).", "melt and quench of the insulator on the channel with PET-MAD, 10 runs (289 atoms): 645 to 1,765 s each on 16 vCPUs (AMD EPYC, Intel Xeon).", "r²SCAN relaxation of the stack in the DFT code, 10 runs (379 atoms): 532 to 1,893 s each on 16 vCPUs (AMD EPYC, Intel Xeon)."]}